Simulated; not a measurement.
{"title": "Selective deposition: the packing of a layer of PhSH [benzenethiol] on amorphous Si₃N₄ with 4.3 NH₂ and 4.3 NH per nm²", "series": [{"series": "Selective deposition: a layer of PhSH [benzenethiol] on each surface", "what_changes": "the surface"}, {"series": "Selective deposition: a layer of each inhibitor on amorphous Si₃N₄ with 4.3 NH₂ and 4.3 NH per nm²", "what_changes": "the inhibitor"}], "layer": "a layer of C₆H₅S from PhSH, held by S–Si bonds, in place of some of the face's NH₂", "equation": "PhSH + NH₂* → C₆H₅S* + NH₃", "notation": "A star marks what is bound to the surface.", "method": {"slab": "The slab was cut from a glass that learned NEP potentials quenched from the melt, and that r²SCAN+rVV10 relaxed to zero stress. Its lower part is held, and the cut bonds there are capped with H. The learned PET-MAD-S 1.6 annealed both the glass and the slab's top, and r²SCAN+rVV10 then chose among several forms. For this record DFT relaxed all but the 39 held atoms of the slab's 105 (Si₃₁N₄₆H₂₈), in a periodic cell of 10.73 by 10.87 Å at 87° (1.16 nm²) that is 30 Å high.", "dft": "Plane-wave PAW DFT, with a cutoff of 510 eV (around which the plane waves fade out), the Γ point alone, Gaussian smearing of 0.01 eV and a dipole correction. Each gas is one molecule in a box, at the same cutoff. Structures were converged on r²SCAN+rVV10's own forces, nearly always to 0.04 eV/Å, and to 0.1 unless a doubt says otherwise, by our optimiser, in which a learned potential only chooses the next point. Each energy is then a single point with a search for lower electronic states, magnetic ones included. The values in HSE06-D3(BJ), optB88-vdW, rev-vdW-DF2 and ωB97M-V are such single points on r²SCAN+rVV10's structures, and not those methods' own minima or saddles.", "form": "Its form is the product of a first reaction on the clean face: condensation of its S–H with the face's N–H group.", "search": "Molecules were added one at a time, from 405 starts in all, which the potential PET-MAD (PET-MAD-S 1.6, learned from r²SCAN without spin), with D3(BJ) added, relaxed and ranked. In that search each took the lowest site that was left, and the earlier ones kept theirs, though DFT may have preferred other sites at each coverage. The best were also annealed from 450 K with a second learned potential. At each listed coverage DFT took a few steps from the best few of each search, and relaxed the lowest. A lower packing may exist."}, "known_errors": ["This method's transition states missed our check against measurements: r²SCAN+rVV10 put 18 of 19, mostly of small molecules on silicon and metals, lower against the gas than experiments do, and was off by 0.38 eV on average (76% of their mean size, or 3.7 decades in a rate at 250 °C), and rev-vdW-DF2 by 0.30 eV (59%). A second check judged r²SCAN+rVV10's mean errors by pass marks that we fixed beforehand. Its measurements are mostly of small molecules, and its desorptions mostly of weakly bound ones, near 200 K. The 55 free-energy barriers to desorption from metals were 22% off, mostly too high, which passes, but is no better than guessing one value for all (rev-vdW-DF2 was 30% off, mostly too low, and misses). Without Au and Ag r²SCAN+rVV10's error is 32%, which would miss. The 31 on bare oxides and graphite were 18% off, which passes (rev-vdW-DF2 was 29% off, and misses). The 20 prefactors of desorption were 1.5 decades off, mostly too high, which only just passes, but is no better than guessing one value for all. The 16 free-energy barriers to a first reaction on metals were 26% off, mostly too low, which misses (rev-vdW-DF2 was 26% off, mostly too low, and misses). The 14 free-energy barriers to a layer's decomposition on metals were 51% off, mostly too high, which misses, and is no better than guessing one value for all (rev-vdW-DF2 was 50% off, and misses). The worst was four times too high, in a perfect layer that left its fragments no free site, and 3 more layers gave no value. The 10 chances that a precursor reacts at a collision were 4.2 decades off, too high in 8, which misses, and is no better than guessing one value for all (rev-vdW-DF2 was 4.0 decades off, too high in 8, and misses). About half of those references are our estimates from the dose that saturates a face, whereas the calculation is for its best site. The 12 chances that H₂ or CH₄ reacts at a collision with a metal were 1.6 decades off, too high in 12, which passes (rev-vdW-DF2 was 1.0 decades off, too high in 10, and passes). The 43 full layers' densities were 27% off, which misses. On metals the outcome was right for 42 of 43 molecules that react on heating, and 18 of 27 that leave whole, which misses. Another 5 of its slowest cases hadn't ended. No rate was checked for a precursor of Mo, Ru or Hf, on a native oxide, or for any precursor on a layer.", "Of 30 random early layers that were searched again, twice as hard and from another seed, 28 (nine on conductors) were compared in r²SCAN+rVV10, as the other two had since been given another form. The full layer's count changed in 10 (36%), by one molecule in seven and by two in three, so its density is rough. At the same coverage the mean energy of adding moved by 0.05 eV on average (4% of its mean size), either way. The first molecule's moved by over 0.1 eV in five, and by 0.69 eV (32%) at most.", "This is one patch of 1.2 nm² of one glass, whose sites differ from each other and from other patches'. Its top has tetrahedra that share an edge, which may be unusually reactive.", "Every molecule takes one form, that of the first on the clean face, and counts only if it lies about as close to the face as that. Later reactions, such as further bonds to the face or cross-links, are left out, as are the barriers to adding each molecule. The cell holds a whole number of molecules, so the density comes in steps of 0.86 per nm². A real layer has disorder and gaps that so small a cell can't show.", "Energies are electronic ones, extrapolated to no smearing, with no zero-point, thermal or entropy terms and no spin–orbit coupling. They hold for this slab and coverage, and the slab's size wasn't varied for this case.", "These are calculated steps on ideal slabs, and no forecast of whether or where a film grows, even where the methods agree. A rule that we built on such steps called 22 of 50 published cases of selective deposition rightly (44%), where always saying “no selectivity” gets 25.", "The Si₃N₄ slab isn't in its lowest form. The values here count from the slab as it was prepared, unless they say otherwise."], "coverages": {"about": "An energy of adding is the equation's, for each molecule that was added since the row before, and is negative where that is favourable. Heights are those of each molecule's top atom above the clean face's four highest heavy atoms. The hidden share and the widest opening (a circle's diameter) are of the molecules' van der Waals spheres, seen from straight above. The spacing is the mean distance to the nearest molecule's foot. Charges are Bader's, for each molecule's largest fragment. All but the energies are r²SCAN+rVV10's.", "in_order": [{"molecules": 0, "per_nm2": 0.0, "protons_on_the_face": {"N–H": 15}, "dipole_e_Å": 0.48, "levels_from_the_vacuum_eV": {"highest_filled": -4.53, "lowest_empty": -0.76}}, {"molecules": 1, "per_nm2": 0.9, "energy_of_adding_eV": {"r²SCAN+rVV10": -0.42, "rev-vdW-DF2": -0.42, "optB88-vdW": -0.53, "HSE06-D3(BJ)": -0.69, "ωB97M-V": -0.49}, "bonds_to_the_face": {"S–Si": {"for_each_molecule": 1.0, "mean_Å": 2.19}}, "heights_Å": [3.1], "spacing_Å": 10.7, "hidden_share": 0.32, "widest_opening_Å": 8.1, "charge_e": -0.74, "protons_on_the_face": {"N–H": 13}, "dipole_e_Å": 0.26, "levels_from_the_vacuum_eV": {"highest_filled": -4.87, "lowest_empty": -1.37}}, {"molecules": 2, "per_nm2": 1.7, "bonds_to_the_face": {"S–Si": {"for_each_molecule": 1.0, "mean_Å": 2.19}}, "heights_Å": [3.0, 4.1], "spacing_Å": 5.4, "hidden_share": 0.59, "widest_opening_Å": 4.1, "charge_e": -0.72, "protons_on_the_face": {"N–H": 11}, "dipole_e_Å": 0.19, "levels_from_the_vacuum_eV": {"highest_filled": -5.0, "lowest_empty": -1.55}}, {"molecules": 3, "per_nm2": 2.6, "bonds_to_the_face": {"S–Si": {"for_each_molecule": 1.0, "mean_Å": 2.17}}, "heights_Å": [3.2, 3.9, 4.5], "spacing_Å": 4.2, "hidden_share": 0.81, "widest_opening_Å": 3.7, "charge_e": -0.72, "protons_on_the_face": {"N–H": 9}, "dipole_e_Å": 0.07, "levels_from_the_vacuum_eV": {"highest_filled": -5.16, "lowest_empty": -1.54}}, {"molecules": 4, "per_nm2": 3.4, "is": "the full layer", "bonds_to_the_face": {"S–Si": {"for_each_molecule": 1.0, "mean_Å": 2.17}}, "heights_Å": [3.5, 3.7, 3.8, 5.4], "spacing_Å": 4.2, "hidden_share": 0.96, "widest_opening_Å": 1.0, "charge_e": -0.71, "protons_on_the_face": {"N–H": 7}, "dipole_e_Å": 0.06, "levels_from_the_vacuum_eV": {"highest_filled": -5.2, "lowest_empty": -1.67}}, {"molecules": 5, "per_nm2": 4.3, "is": "one more than the full layer", "bonds_to_the_face": {"S–Si": {"for_each_molecule": 1.0, "mean_Å": 2.16}}, "heights_Å": [4.4, 4.5, 4.7, 4.9, 5.6], "spacing_Å": 3.5, "hidden_share": 0.96, "widest_opening_Å": 0.9, "charge_e": -0.71, "protons_on_the_face": {"N–H": 5}, "dipole_e_Å": 0.05, "levels_from_the_vacuum_eV": {"highest_filled": -4.61, "lowest_empty": -1.44}}]}, "full_layer": {"criterion": "By our own criterion the layer is full once further molecules would each gain over 0.6 eV less than the first, on average. That includes 0.1 eV, as its first molecule lies deeper than in the separate calculation on the clean face. The rest is the least limit that we use.", "molecules": 4, "per_nm2": 3.4, "count_by_each_method_among_the_listed_coverages": {"r²SCAN+rVV10": 4, "rev-vdW-DF2": 4, "optB88-vdW": 4, "HSE06-D3(BJ)": 4, "ωB97M-V": 4}}, "values": [{"quantity": "the energy of adding the first molecule", "eV": {"r²SCAN+rVV10": -0.42, "rev-vdW-DF2": -0.42, "optB88-vdW": -0.53, "HSE06-D3(BJ)": -0.69, "ωB97M-V": -0.49}, "agreement": "The slab's 5 methods with dispersion agree on the sign, and span 0.27 eV, or 64% of r²SCAN+rVV10's value."}, {"quantity": "the mean energy of adding a molecule, up to the full layer", "eV": {"r²SCAN+rVV10": -0.23, "rev-vdW-DF2": -0.24, "optB88-vdW": -0.38, "HSE06-D3(BJ)": -0.47, "ωB97M-V": -0.33}, "agreement": "The slab's 5 methods with dispersion agree on the sign, and span 0.24 eV, or 104% of r²SCAN+rVV10's value."}], "structure": {"about": "The full layer as r²SCAN+rVV10 relaxed it, in Å, without the hydrogens on carbon. The vacuum lies along +z.", "cell_in_the_plane": [[10.73, 0.0], [0.59, 10.85]], "molecules": ["S 1.16 5.22 14.31; C 2.66 5.19 15.27; C 3.25 6.41 15.62; C 4.28 6.43 16.55; C 4.72 5.26 17.15; C 4.15 4.05 16.78; C 3.13 4.01 15.83", "S 6.80 7.41 14.37; C 8.10 6.91 15.49; C 8.04 5.64 16.06; C 9.01 5.24 16.98; C 10.04 6.11 17.32; C 10.09 7.38 16.75; C 9.12 7.78 15.84", "S 0.38 1.58 15.26; C 1.31 0.72 16.51; C 1.32 -0.67 16.57; C 1.84 -1.32 17.69; C 2.37 -0.58 18.75; C 2.35 0.81 18.69; C 1.82 1.46 17.58", "S 6.08 2.88 14.35; C 6.05 1.46 15.43; C 7.20 1.13 16.16; C 7.19 0.00 16.98; C 6.06 -0.80 17.05; C 4.93 -0.47 16.33; C 4.91 0.67 15.53"], "atoms_of_the_face_that_they_are_bonded_to": "Si 6.44 1.74 12.53; Si 1.45 4.25 12.38; Si 7.93 7.49 12.53; Si 1.24 1.35 13.27"}, "notes_on_the_results": {"doubts": ["By r²SCAN+rVV10 this form wouldn't be taken up in 100 s at 100 Pa and then stay for a second, between 100 and 300 °C, so the layer may not form."]}, "run_times": ["search for a layer's packing with the learned potential PET-MAD and D3(BJ), 6 runs (117 to 177 atoms): 1 to 407 s each on 32 vCPUs (AMD EPYC, Intel Xeon).", "r²SCAN+rVV10 relaxation, with the learned potential PET-MAD choosing the steps, 3 runs (105 to 132 atoms): 20 to 82 s each on 16 vCPUs (AMD EPYC).", "r²SCAN+rVV10 single point, with a search for lower electronic states, 8 runs (105 to 150 atoms): 41 to 164 s each on 16 vCPUs (AMD EPYC, Intel Xeon).", "anneals by molecular dynamics, and relaxations with a learned potential, and not DFT, 5 runs (114 to 150 atoms): 113 to 155 s each on one shared H100.", "r²SCAN+rVV10 start of a relaxation, with the learned potential PET-MAD choosing the steps, 25 runs (114 to 150 atoms): 24 to 148 s each on 16 vCPUs (AMD EPYC, Intel Xeon).", "r²SCAN+rVV10 relaxation of a molecule in the DFT code, with the learned potential PET-MAD choosing the steps, 2 runs (4 to 13 atoms): 22 to 40 s each on 8 vCPUs (AMD EPYC, Intel Xeon).", "r²SCAN+rVV10 single point of a molecule in the DFT code, with a search for lower electronic states, 2 runs (4 to 13 atoms): 30 to 34 s each on 8 vCPUs (AMD EPYC, Intel Xeon).", "search for a layer's weakest molecule with the learned potential PET-MAD and D3(BJ) (153 atoms): 54 s on 16 vCPUs (Intel Xeon).", "rev-vdW-DF2 single point, with a search for lower electronic states, 7 runs (105 to 150 atoms): 31 to 53 s each on 16 vCPUs (AMD EPYC, Intel Xeon).", "optB88-vdW single point, with a search for lower electronic states, 7 runs (105 to 150 atoms): 31 to 107 s each on 16 vCPUs (AMD EPYC, Intel Xeon).", "HSE06-D3(BJ) single point, with a search for lower electronic states (105 atoms): 11 s on one H200.", "ωB97M-V single point, with a search for lower electronic states (105 atoms): 20 s on one H200.", "HSE06-D3(BJ) single point, with a search for lower electronic states, 6 runs (114 to 150 atoms): 14 to 20 s each on one H100.", "ωB97M-V single point, with a search for lower electronic states, 6 runs (114 to 150 atoms): 26 to 37 s each on one H100.", "rev-vdW-DF2 single point of a molecule in the DFT code, with a search for lower electronic states, 2 runs (4 to 13 atoms): 15 to 27 s each on 8 vCPUs (AMD EPYC, Intel Xeon).", "optB88-vdW single point of a molecule in the DFT code, with a search for lower electronic states, 2 runs (4 to 13 atoms): 10 to 19 s each on 8 vCPUs (AMD EPYC).", "HSE06-D3(BJ) single point of a molecule in the DFT code, with a search for lower electronic states, 2 runs (4 to 13 atoms): 14 to 24 s each on 8 vCPUs (AMD EPYC, Intel Xeon).", "ωB97M-V single point of a molecule in the DFT code, with a search for lower electronic states, 2 runs (4 to 13 atoms): 30 to 60 s each on 8 vCPUs (AMD EPYC)."]}